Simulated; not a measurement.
{"material": "amorphous SiO₂/largely crystalline HfO₂ with an oxide layer of 75% Li and 25% Ca", "family": "dipole layers between amorphous silica and largely crystalline hafnia", "design": {"dopant": "Li", "codopant": "Ca", "share": 25}, "added_cations_1e14_per_cm2": {"Ca": 1.81, "Li": 5.44}, "method": "Learned potentials made this structure. NEP89 quenched the two films, and PET-MAD relaxed them, and then, with every mass set to 25 u, melted the middle of the stack at 5000 K, held it at 3200 K for 4.5 ps, cooled it to 1400 K in 9 ps and then to 100 K, and relaxed it. r²SCAN at 500 eV (PAW, Γ point, dipole correction) then relaxed it for up to 12 steps, towards 0.12 eV/Å. Atoms tagged 0 stayed where the potentials put them, and those tagged 2 moved as one body. The undoped stacks' and crystalline oxides' values were calculated beforehand in the DFT code, with the same PAW files. A threshold shift is the vacuum step of a blank, which is the same stack with a layer of HfO₂, less this stack's.", "check_against_measurements": "This method missed its check: for six elements, differences between mean shifts were 0.32 V off, where 0.25 was allowed and predicting no change gives 0.44. That supports a large change's direction, and not its size. The other quantities are unchecked. No measured shift was compared for Ca. No measured shift was compared for Li.", "limits": "There is no silicon channel, gate metal or fixed charge, and the layer was put at the interface by hand. The potentials have no explicit long-range electrostatics. PET-MAD's energies favour large dipoles more than r²SCAN's do, so it probably exaggerates differences between layers. The slab's free faces can set its gap. The melt's height is fixed by an assumed volume for each oxide, which the added thickness mostly repeats.", "note": "This is one small glass. Its step scatters from glass to glass by 0.6 to 1.2 V, depending on the layer, so only the mean of many is a prediction. A state's shares are as the DFT code divides it among the atoms, and another division would give other shares.", "zero_of_the_shifts": "The blank only adds HfO₂ to HfO₂, which should shift nothing, yet its vacuum step lies 0.26 ± 0.05 V from that of the stack with no layer, for an unknown cause. So the zero of these shifts is unsure by about that much, and those from the blank were mostly more negative than the measured ones.", "threshold_shift_of_all_cells_V": {"mean": -0.872, "standard_error": 0.086, "cells": 127, "mean_from_the_stack_with_no_layer": -0.613}, "r2SCAN": {"vacuum_step_hafnia_less_silica_eV": -0.031, "slab_gap_eV": 3.832, "highest_filled_state_shares": {"O": 0.92, "Si": 0.0, "Hf": 0.06, "Li": 0.01, "Ca": 0.0}, "lowest_empty_state_shares": {"O": 0.6, "Si": 0.39, "Hf": 0.0, "Li": 0.0, "Ca": 0.01}, "threshold_shift_V": -0.935, "largest_force_left_eV_per_angstrom": 0.09, "dopants": {"Ca": {"effective_coordination_number": 4.35, "oxygen_bond_angstrom": 2.338, "share_of_its_oxygens_on_Si": 0.78, "share_of_its_oxygens_on_Hf": 0.44}, "Li": {"effective_coordination_number": 3.54, "oxygen_bond_angstrom": 2.032, "share_of_its_oxygens_on_Si": 0.65, "share_of_its_oxygens_on_Hf": 0.59}}, "Si_O_Si_bridges": 41, "oxygens_on_one_Si": 14, "O_O_bonds": 0}, "HSE06_on_that_structure": {"vacuum_step_hafnia_less_silica_eV": -0.111, "slab_gap_eV": 4.807}, "structure_from_the_learned_potentials": {"cell_angstrom": [10.5, 10.5, 28.0], "elements": "O Si Si Si O O O Si O O O O O O O Si O O Si Si O O Si O O Si O O Si O Si O Si O Si O O O Si O O O O O Si Si O O O Si O O O O Si O O Si O O O O O Si O Si O Si Si Si O O O O Hf O O O Hf Hf O Hf O Hf Hf O O Hf O O O O Hf O O O O Hf Hf O O O Hf O O Hf O O O O Hf O Hf Hf O O Hf Hf Hf O O O O O O O O O Hf O O Hf Hf Hf Hf O O O O Hf O O O O Li O Li O Li O Li Ca Ca O Li O Li", "tags": "0001010110010101001110110111000101111000000100001001010101111010110001011212121111122222121211121222222211212221121212112122121111212212112221111111111111111", "positions_angstrom": [[7.743, 0.365, 5.739], [9.655, 6.299, 8.358], [7.18, 1.645, 6.614], [9.203, 5.508, 11.38], [1.966, 5.513, 5.941], [2.373, 3.397, 9.822], [10.245, 7.582, 7.573], [2.608, 9.729, 10.499], [4.279, 2.966, 13.961], [6.762, 8.245, 5.545], [7.498, 1.3, 8.192], [2.817, 0.828, 10.599], [8.402, 5.485, 7.707], [6.043, 9.957, 12.484], [0.429, 5.288, 8.279], [8.472, 9.364, 14.36], [3.124, 0.401, 6.965], [3.268, 7.054, 7.703], [8.559, 6.364, 14.214], [3.079, 2.656, 15.007], [8.359, 6.196, 12.588], [9.973, 4.476, 5.988], [5.191, 4.22, 13.411], [5.546, 7.263, 11.932], [5.882, 6.712, 7.532], [4.392, 6.178, 11.505], [8.577, 9.906, 12.749], [7.389, 10.07, 10.267], [1.796, 0.036, 7.835], [5.55, 1.588, 6.415], [4.544, 6.226, 8.29], [4.01, 9.1, 11.036], [3.195, 3.532, 8.382], [9.349, 6.476, 9.963], [7.973, 3.101, 12.441], [9.283, 3.004, 13.344], [0.258, 5.31, 11.766], [1.057, 1.199, 8.73], [6.973, 10.341, 8.741], [4.412, 6.795, 5.405], [4.245, 4.676, 7.908], [9.366, 8.758, 5.553], [4.045, 2.17, 8.49], [4.777, 4.655, 11.886], [7.913, 9.271, 6.134], [8.308, 4.665, 6.31], [7.144, 5.593, 5.506], [2.264, 9.379, 8.881], [1.996, 3.885, 14.968], [2.872, 6.86, 6.126], [5.365, 10.351, 8.383], [4.378, 6.322, 9.871], [7.734, 9.245, 7.782], [4.316, 8.629, 13.76], [6.051, 6.814, 5.92], [0.548, 1.875, 11.246], [7.751, 3.126, 6.284], [7.393, 0.066, 11.826], [10.011, 9.172, 14.76], [4.985, 5.551, 14.312], [1.436, 9.061, 11.391], [1.903, 3.441, 7.37], [8.406, 4.092, 11.153], [0.908, 4.65, 6.847], [2.923, 6.547, 12.07], [4.983, 8.744, 12.295], [0.64, 10.018, 6.864], [0.274, 8.526, 6.373], [4.538, 0.976, 7.533], [1.654, 1.899, 10.128], [1.712, 7.989, 5.735], [7.489, 1.663, 11.821], [9.461, 7.414, 17.22], [2.24, 5.941, 20.774], [10.007, 2.58, 18.434], [10.213, 2.445, 20.567], [8.147, 5.158, 15.254], [2.24, 9.441, 20.776], [4.85, 2.435, 18.364], [4.804, 5.982, 18.481], [8.952, 0.904, 18.676], [10.244, 6.028, 18.456], [10.189, 6.412, 14.402], [3.706, 9.44, 22.174], [6.37, 0.697, 21.072], [7.486, 2.448, 20.775], [4.958, 5.946, 20.59], [6.37, 7.695, 21.072], [3.572, 2.76, 16.615], [5.001, 0.694, 22.547], [6.186, 5.935, 16.985], [7.816, 4.197, 22.591], [9.982, 9.462, 18.445], [6.18, 4.103, 18.874], [0.92, 4.249, 18.917], [7.483, 9.446, 20.777], [5.013, 8.645, 16.451], [3.706, 2.439, 22.174], [8.963, 2.445, 22.155], [10.255, 7.695, 22.522], [7.815, 0.698, 22.59], [10.211, 5.944, 20.567], [3.705, 5.94, 22.172], [4.958, 9.445, 20.591], [3.672, 0.504, 18.061], [1.981, 0.729, 17.046], [2.558, 7.689, 22.59], [8.879, 4.486, 18.254], [2.558, 4.19, 22.59], [5.001, 7.691, 22.547], [1.126, 0.69, 21.055], [8.143, 9.427, 17.617], [0.476, 7.699, 15.791], [1.126, 4.19, 21.052], [3.65, 4.156, 18.712], [2.558, 0.69, 22.595], [7.567, 0.8, 17.19], [8.963, 5.944, 22.154], [2.262, 4.321, 17.227], [0.919, 9.516, 16.917], [10.256, 4.192, 22.523], [7.51, 10.389, 15.202], [10.254, 0.695, 22.522], [5.001, 4.194, 22.548], [6.173, 7.706, 18.965], [4.959, 2.447, 20.591], [6.198, 2.499, 16.845], [6.141, 0.71, 18.772], [4.77, 9.148, 18.442], [3.608, 7.66, 18.695], [2.241, 2.439, 20.776], [7.285, 4.264, 17.004], [1.125, 7.691, 21.052], [8.962, 9.444, 22.155], [4.217, 7.104, 15.344], [7.485, 5.945, 20.775], [0.836, 5.728, 16.784], [0.642, 7.765, 19.036], [7.816, 7.695, 22.589], [6.37, 4.196, 21.073], [10.211, 9.445, 20.567], [3.55, 5.838, 16.782], [0.897, 0.729, 18.87], [8.737, 2.499, 16.714], [0.122, 3.374, 12.064], [6.704, 3.667, 13.29], [2.452, 8.28, 13.125], [2.477, 1.15, 15.06], [7.378, 7.686, 17.321], [7.821, 7.824, 14.507], [0.179, 0.1, 11.977], [1.411, 6.824, 10.492], [10.123, 3.727, 15.206], [2.272, 7.438, 14.914], [5.592, 9.732, 14.909], [0.931, 2.535, 16.995], [1.469, 5.742, 13.409]]}, "structure_after_r2SCAN": {"cell_angstrom": [10.5, 10.5, 28.0], "elements": "O Si Si Si O O O Si O O O O O O O Si O O Si Si O O Si O O Si O O Si O Si O Si O Si O O O Si O O O O O Si Si O O O Si O O O O Si O O Si O O O O O Si O Si O Si Si Si O O O O Hf O O O Hf Hf O Hf O Hf Hf O O Hf O O O O Hf O O O O Hf Hf O O O Hf O O Hf O O O O Hf O Hf Hf O O Hf Hf Hf O O O O O O O O O Hf O O Hf Hf Hf Hf O O O O Hf O O O O Li O Li O Li O Li Ca Ca O Li O Li", "tags": "0001010110010101001110110111000101111000000100001001010101111010110001011212121111122222121211121222222211212221121212112122121111212212112221111111111111111", "positions_angstrom": [[7.743, 0.365, 5.739], [9.655, 6.299, 8.358], [7.18, 1.645, 6.614], [9.308, 5.735, 11.356], [1.966, 5.513, 5.941], [2.371, 3.432, 9.811], [10.245, 7.582, 7.573], [2.682, 9.814, 10.468], [4.427, 3.312, 13.791], [6.762, 8.245, 5.545], [7.498, 1.3, 8.192], [2.83, 0.912, 10.563], [8.402, 5.485, 7.707], [6.164, 10.263, 12.391], [0.429, 5.288, 8.279], [8.678, 9.844, 14.218], [3.124, 0.401, 6.965], [3.268, 7.054, 7.703], [8.784, 6.87, 14.069], [3.178, 3.129, 14.789], [8.502, 6.565, 12.487], [9.973, 4.476, 5.988], [5.42, 4.521, 13.326], [5.746, 7.53, 11.75], [5.882, 6.712, 7.532], [4.587, 6.398, 11.465], [8.744, 10.26, 12.584], [7.463, 10.168, 10.24], [1.796, 0.036, 7.835], [5.55, 1.588, 6.415], [4.544, 6.226, 8.29], [4.16, 9.292, 10.888], [3.195, 3.532, 8.382], [9.397, 6.62, 9.919], [8.108, 3.327, 12.385], [9.439, 3.202, 13.242], [0.361, 5.489, 11.716], [1.057, 1.199, 8.73], [6.973, 10.341, 8.741], [4.412, 6.795, 5.405], [4.245, 4.676, 7.908], [9.366, 8.758, 5.553], [4.045, 2.17, 8.49], [5.101, 4.904, 11.768], [7.913, 9.271, 6.134], [8.308, 4.665, 6.31], [7.144, 5.593, 5.506], [2.264, 9.379, 8.881], [2.154, 4.403, 14.694], [2.872, 6.86, 6.126], [5.365, 10.351, 8.383], [4.39, 6.449, 9.841], [7.734, 9.245, 7.782], [4.512, 8.892, 13.58], [6.051, 6.814, 5.92], [0.541, 1.951, 11.231], [7.751, 3.126, 6.284], [7.514, 0.356, 11.714], [10.24, 9.706, 14.529], [5.192, 5.883, 14.162], [1.591, 9.126, 11.424], [1.903, 3.441, 7.37], [8.465, 4.358, 11.127], [0.908, 4.65, 6.847], [3.129, 6.72, 12.071], [5.167, 9.001, 12.127], [0.64, 10.018, 6.864], [0.274, 8.526, 6.373], [4.538, 0.976, 7.533], [1.636, 1.94, 10.11], [1.712, 7.989, 5.735], [7.555, 1.951, 11.674], [9.648, 7.968, 16.967], [2.436, 6.528, 20.522], [10.153, 3.169, 18.208], [10.41, 3.032, 20.316], [8.379, 5.666, 15.091], [2.437, 10.028, 20.525], [5.008, 2.972, 18.125], [4.984, 6.532, 18.261], [9.13, 1.476, 18.436], [10.407, 6.596, 18.209], [10.406, 6.971, 14.192], [3.903, 10.027, 21.923], [6.567, 1.284, 20.821], [7.682, 3.035, 20.523], [5.155, 6.533, 20.338], [6.567, 8.282, 20.821], [3.661, 3.245, 16.396], [5.198, 1.281, 22.295], [6.293, 6.507, 16.674], [8.013, 4.784, 22.339], [10.192, 10.034, 18.205], [6.358, 4.709, 18.624], [1.096, 4.82, 18.68], [7.68, 10.034, 20.526], [5.251, 9.178, 16.217], [3.903, 3.026, 21.923], [9.16, 3.032, 21.903], [10.452, 8.282, 22.27], [8.012, 1.285, 22.338], [10.408, 6.531, 20.316], [3.902, 6.527, 21.92], [5.154, 10.032, 20.34], [3.861, 1.056, 17.834], [2.149, 1.29, 16.841], [2.755, 8.276, 22.339], [9.041, 5.057, 18.041], [2.755, 4.777, 22.338], [5.198, 8.278, 22.296], [1.323, 1.277, 20.804], [8.362, 10.002, 17.356], [0.727, 8.224, 15.59], [1.323, 4.777, 20.801], [3.821, 4.674, 18.494], [2.754, 1.277, 22.344], [7.743, 1.359, 16.962], [9.16, 6.531, 21.903], [2.42, 4.855, 17.026], [1.122, 10.076, 16.68], [10.453, 4.779, 22.272], [7.702, 10.913, 14.969], [10.45, 1.282, 22.271], [5.198, 4.781, 22.297], [6.37, 8.259, 18.704], [5.156, 3.034, 20.34], [6.329, 3.078, 16.606], [6.336, 1.281, 18.528], [4.959, 9.695, 18.195], [3.798, 8.219, 18.456], [2.438, 3.026, 20.525], [7.438, 4.817, 16.789], [1.322, 8.278, 20.801], [9.159, 10.032, 21.903], [4.526, 7.52, 15.207], [7.682, 6.532, 20.524], [1.01, 6.264, 16.553], [0.833, 8.335, 18.776], [8.013, 8.282, 22.338], [6.567, 4.783, 20.822], [10.408, 10.032, 20.316], [3.706, 6.347, 16.61], [1.078, 1.302, 18.628], [8.863, 3.084, 16.503], [0.288, 3.547, 11.978], [6.907, 3.898, 13.322], [2.654, 8.488, 13.02], [2.516, 1.659, 14.824], [7.549, 8.29, 17.033], [8.024, 8.312, 14.37], [0.263, 0.24, 12.19], [1.576, 6.939, 10.48], [10.272, 4.185, 14.996], [2.532, 7.898, 14.827], [5.784, 10.201, 14.62], [1.056, 3.095, 16.758], [1.806, 5.973, 13.453]]}, "run_times": ["melt and quench of 2 cells with the learned potential PET-MAD, 64 runs (157 atoms): 1,968 to 5,883 s each on 4 vCPUs (AMD EPYC, Intel Xeon).", "r²SCAN relaxation, 127 runs (157 atoms): 94 to 970 s each on 16 vCPUs (AMD EPYC, Intel Xeon).", "HSE06 single point, 4 runs (157 atoms): 369 to 795 s each on 16 vCPUs (AMD EPYC, Intel Xeon)."]}